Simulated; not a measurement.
{"formula": "LiMgGa2Br5", "space_group": "Cmc2_1", "property": "spin–orbit splittings at the band edges", "method": {"name": "r²SCAN with spin–orbit coupling", "program": "dft", "known_error": "In our tests on 11 semiconductors with no atom heavier than tellurium, r²SCAN's split-off energies were typically 5% under the measured ones (in Carrier and Wei, arXiv:cond-mat/0403409), while its gaps are usually too narrow, and its spin splittings have had only one test against measurement (Sakano et al., arXiv:1205.3005)."}, "notes": ["The bands, and so the gap, were made self-consistent with spin–orbit coupling, with no atom moved.", "Coordinates of k are in the reciprocal axes of the conventional cell.", "The remaining notes are on the crystal's structure and ground state.", "The gap of a halide in r²SCAN+rVV10 is typically 25 to 35% too narrow, by our tests."], "values": {"r²SCAN_gap_without_the_coupling_eV": 2.5, "r²SCAN_gap_with_the_coupling_eV": 2.47, "valence_top_at": "near k = (0, 0.13, 0)", "conduction_bottom_at": "near k = (0.47, 0.03, 0)", "valence_spin_splitting_meV": 20, "valence_spin_splitting_coefficient_α_eV_Å": 0.24, "conduction_spin_splitting_meV": 20}, "structure": {"cell": {"a": 3.976, "b": 18.025, "c": 13.405}, "sites": [["Li", "4a", 0, 0.0601, 0], ["Mg", "4a", 0, 0.2888, 0.4188], ["Ga", "4a", 0, 0.382, 0.1378], ["Ga", "4a", 0, 0.39, 0.7786], ["Br", "4a", 0, 0.0044, 0.6605], ["Br", "4a", 0, 0.1404, 0.4364], ["Br", "4a", 0, 0.1969, 0.0532], ["Br", "4a", 0, 0.2222, 0.7827], ["Br", "4a", 0, 0.4375, 0.3912]], "relaxed_in": "r²SCAN+rVV10", "starting_structure": "a calculated one from the Alexandria database"}, "ground_state": {"method": "r²SCAN+rVV10", "program": "dft", "energy_above_hull_meV_per_atom": 101, "magnetic_order": "none"}, "notes_on_the_results": {"notes": ["Without the coupling, neither edge is a threefold level that lies clear of the other bands, so no split-off energy is given.", "Spins at the valence edge: the band's two branches lie 20 meV apart. The edge lies 0.044 Å⁻¹ from Γ, where time reversal makes them meet, and 4.9 meV higher than the band there. Near Γ they part by 2αk, with a linear coefficient α of 0.24 eV Å along [0 1 0], 0.08 along [1 0 0], and next to nothing at right angles to both. The spins mix Rashba's pattern with Dresselhaus's. Their component along any one axis makes up at most 90% of their squared length, with each direction of k weighted by its splitting squared. Rashba's pattern makes up 19% of the spins' squared length, with the same weights.", "Spins at the conduction edge: the band's two branches lie 20 meV apart. The edge lies 0.170 Å⁻¹ from the zone-boundary point k = (0.5, 0.5, 0), where time reversal makes them meet, and 36 meV lower than the band there. That is more than the splitting, so the edge has been moved by something else, and no linear coefficient describes it. Close to that point the band's branches part by 2αk, with α of 0.11 eV Å roughly along [3 1 0], under 0.05 along [0 0 1], and next to nothing at right angles to both, which doesn't count as the edge's."]}, "run_times": {"this_property": ["r²SCAN single point, 2 runs (18 atoms): 20 s (20 k-points) and 47 s (80 k-points) on 4 vCPUs (Intel Xeon).", "r²SCAN single point with band energies, 3 runs (18 atoms, 20 k-points): from 13 s (bands at 41 k-points) to 24 s (bands at 66 k-points) on 16 vCPUs (Intel Xeon), summing to 57 s.", "r²SCAN+SOC single point with band energies (18 atoms, 20 k-points, with a search for the band edges over many further k-points): 96 s on 16 vCPUs (Intel Xeon).", "Together these used 45 vCPU-minutes."]}}